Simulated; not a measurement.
{"formula": "Dy3TaO7", "space_group": "C222_1", "property": "quasiparticle band gap", "method": {"name": "G₀W₀ from r²SCAN, without phonons or spin–orbit coupling, but for the values that name the coupling", "program": "our DFT code", "known_error": "In our tests on 47 oxides of early transition metals, G₀W₀ from r²SCAN was nearly always too wide: by 0.3 eV on average against ten band gaps, and by 1.2 against 37 edges of absorption. With Ti, V or Cr that is probably partly because our basis is incomplete."}, "notes": ["The 4f electrons of Dy are held in the core, so this is the gap between the other bands, and any 4f level inside it is missed. There is no harder PAW file with that core, so every run has the usual one for Dy.", "Spin–orbit coupling on Ta can narrow the gap by tenths of an eV or more where its p or d states form a band edge, above all a degenerate one.", "Excitons absorb light below this gap: by some tens of meV in a covalent semiconductor, by up to several tenths of an eV in an oxide, and by 1 to 4 eV where molecular ions or separate groups, such as NO₂⁻ or VO₄³⁻, hold them.", "Our DFT code gives the quasiparticle levels, and our own scripts extrapolate them in plane waves and k-points and interpolate them onto a denser mesh of k-points.", "Coordinates of k are in the reciprocal axes of the conventional cell.", "The remaining notes are on the crystal's structure and ground state.", "Dy is calculated as trivalent, with its 4f electrons held in the core, so their moment and levels are left out. Its PAW file is pslibrary's, regenerated with an added f projector that was set by agreement with VASP.", "The ground state's values with spin–orbit coupling are our DFT code's without it, plus the changes that VASP finds in r²SCAN, since our DFT code can't add it with our PAW files that hold 4f electrons in the core."], "structure": {"cell": {"a": 7.511, "b": 10.474, "c": 7.414}, "sites": [["Dy", "4a", 0.0349, 0, 0], ["Dy", "8c", 0.2322, 0.2681, 0.7589], ["Ta", "4a", 0.5019, 0, 0], ["O", "4b", 0, 0.1292, 0.25], ["O", "4b", 0, 0.5685, 0.25], ["O", "4b", 0, 0.861, 0.25], ["O", "8c", 0.1791, 0.3714, 0.0441], ["O", "8c", 0.2054, 0.3773, 0.4759]], "relaxed_in": "r²SCAN", "starting_structure": "a calculated one from the Materials Project"}, "values": {"band_gap_eV": 5.74, "gap_type": "indirect", "valence_top_at": "zone-boundary point k = (0, 1, 0)", "conduction_bottom_at": "Γ", "least_direct_gap_eV": 6.0, "least_direct_gap_at": "zone-boundary point k = (0, 1, 0)", "numerical_error_eV": 0.08, "quasiparticle_weight_at_valence_top": 0.77, "quasiparticle_weight_at_conduction_bottom": 0.81, "gap_between_the_same_states_in_r²SCAN_eV": 4.02, "gap_between_the_same_states_with_bare_exchange_eV": 14.5, "band_gap_with_spin_orbit_eV": 5.65, "least_direct_gap_with_spin_orbit_eV": 5.9}, "ground_state": {"method": "r²SCAN", "program": "our DFT code", "energy_above_hull_meV_per_atom": 0, "band_gap_eV": 4.02, "band_gap_with_spin_orbit_eV": 3.93, "magnetic_order_without_4f_moments": "none"}, "notes_on_the_results": {"notes": ["On 27 k-points, with the screening and the empty bands cut off at 100 eV, G₀W₀'s gap is an unconverged 5.42 eV. Extrapolating the mesh, from 8 and 27 points, changes that by −0.02 eV. Extrapolating the basis, by runs with harder PAW files and cutoffs of up to 260 eV on a coarser mesh, and by a remainder that is fitted to higher cutoffs in small cells, changes it by +0.33 eV. The numerical error is about ±0.08 eV, mostly from the basis.", "The gap with spin–orbit coupling is G₀W₀'s, less the 0.09 eV that the coupling takes from the gap in VASP's r²SCAN on this structure. That is only an estimate. The least direct gap with it is estimated in the same way. The coupling can't be added in our DFT code, since our PAW files with 4f electrons in the core are only scalar-relativistic."]}, "run_times": {"this_property": ["Our DFT code, G₀W₀@r²SCAN quasiparticle energies with their ground state, 4 runs (22 atoms): from 15 s (2 k-points, 750 bands, 100 eV screening cutoff) to 83 s (8 k-points, 750 bands, 100 eV screening cutoff) on 4 vCPUs (Intel Xeon), summing to 3.4 min.", "Our DFT code, G₀W₀@r²SCAN quasiparticle energies with their ground state, 2 runs (22 atoms): 63 s (2 k-points, 2,878 bands, 260 eV screening cutoff) and 70 s (3×3×3 k-mesh, 750 bands, 100 eV screening cutoff) on 16 vCPUs (AMD EPYC).", "Our DFT code, r²SCAN single point with band energies (22 atoms, 36 k-points, bands at 8 k-points): 32 s on 4 vCPUs (Intel Xeon Platinum 8175M).", "Together these used 51 vCPU-minutes."]}}